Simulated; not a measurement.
{"formula": "Ti5PdIn4", "space_group": "P4/mmm", "property": "electric field gradients and quadrupole couplings", "method": {"name": "r²SCAN", "program": "our DFT code", "known_error": "In our tests on 74 crystals, none a known magnet or with a U, 83 quadrupole couplings lay typically 10% from the measured ones, but small ones can be far off, and in four salts with nearly degenerate d orbitals Fe's Mössbauer splittings were mostly 1.6 to 3 times too large."}, "notes": ["The gradients are for atoms at rest. Vzz is the tensor's principal value of largest size. A coupling is the size of eQVzz/h, for the isotope's tabulated quadrupole moment Q (Stone, IAEA, INDC(NDS)-0833, 2021). A site's number counts its element's sites in the structure's order.", "Spin–orbit coupling is left out, which can move the gradients at and beside In. In our tests it moved some heavy elements' by next to nothing, and Bi's in Bi₂Se₃ by over half.", "The gradient at Pd is what is left of large parts that cancel. In our repeats of gradients over 0.3 × 10²¹ V/m² that passed our other checks, our DFT code's and VASP's sizes differed by over a quarter at 3 of 36 sites of Pd and 12 of 55 of Pt.", "The gradients are those of the magnetic state, whose order, uneven filling of the orbitals or slight distortion can give a site a gradient or an asymmetry that the structure's symmetry forbids. Where it makes a site's atoms differ, the largest is given. An NQR line leaves out the hyperfine field of that order, which would split it.", "The remaining notes are on the crystal's structure and ground state.", "r²SCAN can give a metal moments that are too large, or that the real one lacks, and can choose the wrong order."], "caution": "Some of these results are doubtful; see the notes after them.", "structure": {"cell": {"a": 2.954, "c": 21.002}, "sites": [["Ti", "1a", 0, 0, 0], ["Ti", "2g", 0, 0, 0.205], ["Ti", "2g", 0, 0, 0.4131], ["Pd", "1d", 0.5, 0.5, 0.5], ["In", "2h", 0.5, 0.5, 0.1026], ["In", "2h", 0.5, 0.5, 0.3081]], "relaxed_in": "r²SCAN", "starting_structure": "a calculated one from the Alexandria database"}, "values": {"sites": {"Ti1": {"Vzz_1e21_V_per_m2": 3.42, "asymmetry": 0.0, "isotope": "49Ti", "quadrupole_coupling_size_MHz": 20.4, "highest_NQR_line_MHz": 4.38}, "Ti2": {"Vzz_1e21_V_per_m2": 3.07, "asymmetry": 0.0, "isotope": "49Ti", "quadrupole_coupling_size_MHz": 18.3, "highest_NQR_line_MHz": 3.93}, "Ti3": {"Vzz_1e21_V_per_m2": 1.5, "asymmetry": 0.0, "isotope": "49Ti", "quadrupole_coupling_size_MHz": 8.94, "highest_NQR_line_MHz": 1.92}, "Pd": {"Vzz_1e21_V_per_m2": -5.54, "asymmetry": 0.0, "isotope": "105Pd", "quadrupole_coupling_size_MHz": 88.4, "highest_NQR_line_MHz": 26.5}, "In1": {"Vzz_1e21_V_per_m2": -13.0, "asymmetry": 0.0, "Vzz_axis": "along c", "isotope": "115In", "quadrupole_coupling_size_MHz": 243, "highest_NQR_line_MHz": 40.4}, "In2": {"Vzz_1e21_V_per_m2": -13.2, "asymmetry": 0.0, "Vzz_axis": "along c", "isotope": "115In", "quadrupole_coupling_size_MHz": 246, "highest_NQR_line_MHz": 40.9}}}, "ground_state": {"method": "r²SCAN", "program": "our DFT code", "energy_above_hull_meV_per_atom": 16, "magnetic_order": "antiferromagnetic", "kind_of_order_is_decided_in_this_method": false}, "notes_on_the_results": {"notes": ["By Löwdin's projections, In1's p orbital along the axis of Vzz holds 1.03 electrons, and the two across it 0.76 each on average; In2's p orbital along the axis of Vzz holds 1.05 electrons, and the two across it 0.76 each on average. These counts move charge from anions to cations, so they compare only between sites with like neighbours, and to about 0.03 electron. In our tests such counts followed large changes of a gradient, but not always those of about 10%.", "At Ti1, Ti2, Ti3 and Pd, a coarser mesh of k-points may change the gradient by up to a quarter, or by 0.04 × 10²¹ V/m² where it is small.", "The remaining notes are on the crystal's structure and ground state.", "The magnetic order is undecided, since the lowest states are too close to rank with confidence."]}, "run_times": {"this_property": ["Our DFT code, r²SCAN single point with electric field gradients, 2 runs (20 atoms, spin-polarised): 1.7 min (484 k-points) and 6.6 min (288 k-points) on 16 vCPUs (AMD EPYC).", "Our DFT code, r²SCAN single point (20 atoms, 288 k-points, spin-polarised): 7.6 min on 16 vCPUs (AMD EPYC).", "Together these used 4.2 vCPU-hours."]}}